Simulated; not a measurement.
{"formula": "Ca3Au8Ge3", "space_group": "C2/m", "property": "relaxed structure and formation energy", "method": {"name": "r²SCAN", "program": "dft", "known_error": "On alloys and other crystals with few anions or none in our tests, it missed measured formation enthalpies by 0.05 eV per atom and volumes by 1.5% on average. Its competing phases and elements may have used any of our builds. Put on one zero, their energies agreed within 0.13 meV per atom in nine of ten, but about one magnetic run in fifty ended in another state."}, "notes": ["A learned potential took the relaxation's first steps, and DFT finished it. No distortion of lower symmetry was looked for, except any that an order of spins or orbitals brings, so the crystal may be unstable against one.", "The values with spin–orbit coupling rest on a further run, with no atom moved. All the others leave it out.", "The hull is built from a list of measured and predicted phases of these elements, in the same method. Most of those were relaxed by a learned potential and then loosely by DFT, which in a few left the potential's cell as it was.", "In our tests the cohesive energies of 22 transition metals missed by 0.4 eV per atom on average, and a compound carries its elements' errors in proportion.", "The states at the Fermi level are averaged over about 0.1 eV.", "A label such as Ca1 counts that element's sites, in the structure's order.", "The formation energy is relative to fcc Ca, fcc Au and diamond Ge."], "values": {"formation_energy_eV_per_atom": -0.513, "energy_above_hull_meV_per_atom": 36, "cohesive_energy_eV_per_atom": 3.75, "band_gap_eV": 0.0, "states_at_fermi_level_per_eV_per_atom": 0.36, "unenhanced_sommerfeld_coefficient_mJ_per_K2_per_mol_of_atoms": 0.86, "density_g_per_cm3": 11.2, "volume_Å3_per_atom": 20.27, "magnetic_order": "none", "formation_energy_with_spin_orbit_eV_per_atom": -0.521, "band_gap_with_spin_orbit_eV": 0.0, "states_at_fermi_level_with_spin_orbit_per_eV_per_atom": 0.36, "dimensions_of_bonding": 3, "is_polar": false, "nearest_neighbours_Å": {"Au–Ge": 2.49, "Ca–Au": 3.07}, "neighbours": {"Ca1": "12 Au (8 at 3.10 to 3.28 and 4 at 3.71 Å) and 4 Ge at 3.54 Å", "Ca2": "11 Au at 3.07 to 3.43 Å and 3 Ge (2 at 3.20 and 1 at 3.39 Å) [2 more Ge at 3.63 Å]", "Au1": "1 Ge at 2.65 Å, 5 Au (2 at 2.77, 2 at 2.95 and 1 at 3.03 Å) and 4 Ca (2 at 3.07, 1 at 3.10 and 1 at 3.43 Å)", "Au2": "4 Ge (2 at 2.60, 1 at 2.70 and 1 at 2.73 Å), 2 Au at 2.95 Å and 4 Ca (1 at 3.25, 2 at 3.27 and 1 at 3.33 Å)", "Au3": "1 Ge at 2.49 Å, 4 Au (2 at 2.77, 1 at 2.89 and 1 at 3.03 Å) and 5 Ca (2 at 3.16, 2 at 3.28 and 1 at 3.35 Å)", "Au4": "3 Ge (1 at 2.66 and 2 at 2.81 Å), 6 Au (1 at 2.89, 4 at 2.95 and 1 at 3.26 Å) and 4 Ca (1 at 3.20, 1 at 3.30 and 2 at 3.71 Å)", "Ge1": "8 Au (2 at 2.65, 2 at 2.73 and 4 at 2.81 Å) [distorted cube]", "Ge2": "5 Au at 2.49 to 2.70 Å and 5 Ca (2 at 3.20, 1 at 3.39 and 2 at 3.54 Å)"}, "shortest_distances_of_other_pairs_Å": {"Ge–Ge": 3.73}, "lowest_mixture_of_other_formulas": [{"formula": "Ca3Au9Ge2", "space_group": "Pnnm", "share_of_atoms": 0.833, "formation_energy_eV_per_atom": -0.557, "structure_is_from": "the Materials Project"}, {"formula": "CaAuGe", "space_group": "Pnma", "share_of_atoms": 0.107, "formation_energy_eV_per_atom": -0.788, "structure_is_from": "the Materials Project"}, {"formula": "Ge", "share_of_atoms": 0.059}], "energy_above_that_mixture_meV_per_atom": 36}, "structure": {"cell": {"a": 16.099, "b": 4.58, "c": 9.105, "beta": 122.29}, "sites": [["Ca", "2a", 0, 0, 0], ["Ca", "4i", 0.2942, 0, 0.28], ["Au", "4i", 0.1285, 0, 0.8402], ["Au", "4i", 0.1412, 0, 0.4208], ["Au", "4i", 0.3451, 0, 0.9683], ["Au", "4i", 0.494, 0, 0.6732], ["Ge", "2c", 0, 0, 0.5], ["Ge", "4i", 0.3321, 0, 0.6834]], "relaxed_in": "r²SCAN", "before_relaxation": {"source": "a calculated one from the Alexandria database", "space_group": "C2/m", "cell": {"a": 16.245, "b": 4.659, "c": 9.158, "beta": 122.1}, "sites": [["Ca", "2a", 0, 0, 0], ["Ca", "4i", 0.293, 0, 0.2781], ["Au", "4i", 0.1307, 0, 0.8417], ["Au", "4i", 0.1418, 0, 0.4229], ["Au", "4i", 0.3466, 0, 0.9694], ["Au", "4i", 0.4945, 0, 0.6718], ["Ge", "2c", 0, 0, 0.5], ["Ge", "4i", 0.3318, 0, 0.6819]]}}, "notes_on_the_results": {"notes": ["Another structure of this formula, one from the Materials Project in space group P2/m, lies 27 meV per atom below the crystal. That structure has a formation energy of −0.540 eV per atom and 20.3 Å³ per atom, and is listed with 28 atoms in its primitive cell. On its own mesh of k-points, that structure's gap is zero in r²SCAN.", "No lower state came from starting with parallel or opposed spins."]}, "run_times": {"relaxation_and_ground_state": ["The learned potential PET-MAD, first guess at the structure, which DFT may not use (14 atoms): 15 s on 4 vCPUs (AMD EPYC).", "r²SCAN single point, 3 runs (14 atoms): from 28 s (135 k-points, light settings) to 39 s (40 k-points, spin-polarised) on 4 vCPUs (Intel Xeon), summing to 98 s.", "r²SCAN single point, 10 runs: from 15 s (14 atoms, 160 k-points, light settings) to 67 s (28 atoms, 80 k-points, spin-polarised, light settings) on 16 vCPUs (Intel Xeon), summing to 5.3 min.", "r²SCAN relaxation (14 atoms, 135 k-points, 5 steps): 35 s on 16 vCPUs (Intel Xeon).", "r²SCAN single point with band energies (14 atoms, 189 k-points, bands at 214 k-points): 40 s on 16 vCPUs (Intel Xeon).", "r²SCAN single point with density of states (14 atoms, 80 k-points, 640-point k-mesh for the density of states): 35 s on 16 vCPUs (Intel Xeon).", "r²SCAN+SOC single point with density of states (14 atoms, 80 k-points, 640-point k-mesh for the density of states): 2.2 min on 16 vCPUs (Intel Xeon).", "Together these used 2.6 vCPU-hours."]}}